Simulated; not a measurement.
{"compound": "Co(C13H14)", "formula": "C13H14Co", "g_per_mol": 229.2, "ligands_with_charges_guessed_from_their_bond_lengths": {"C13H14": "c1c[cH-]c(CCCc2ccc[cH-]2)c1, bound by 10 C"}, "crystal": "The start is a measured structure (at 173 K, Mayer et al., 2008, doi:10.1021/om700941v; COD 4070677). As it's used here, it's in Pc and is made of molecules, with 2 C13H14Co in a primitive cell.", "method": "Plane-wave PAW DFT in VASP 6.6.1, at 520 eV, without spin–orbit coupling. rev-vdW-DF2 relaxed the crystal, with its cell and in its starting symmetry unless a mode at Γ proved clearly unstable, and the free molecule. r²SCAN-D4, r²SCAN+rVV10 and, in all but the dearest crystals, PBE0-D4 are single points on those structures. The compound is taken to stay this crystal and to evaporate whole: melting, other crystal forms, the loss of a ligand and decomposition weren't calculated, so a value doesn't show that it can be sublimed. Each molecule is in a cube that keeps it over 9 Å from its images, with a dipole correction. The crystal's k-mesh is 3×2×2 for its energies, in a primitive cell of 6.2×7.2×10.8 Å. PBE0's exact exchange is cut off at 7 Å in both phases. No larger or smaller molecule was tried in the vapour. Its vibrations weren't calculated, so it has no vapour pressure, and the crystal's stability is untested.", "known_errors": ["In a check against measurements, rev-vdW-DF2 met our marks for enthalpies and temperatures, but missed our mark for changes between like compounds. They're mostly halides, carbonyls, cyclopentadienyls and β-diketonates, with no amide or alkoxide. Some vibrations, single points and gases' shapes were redone after its first scores.", "On 69 measured crystals the enthalpy's mean error was 13% in rev-vdW-DF2, 13% in r²SCAN-D4, 19% in r²SCAN+rVV10 and 11% in PBE0-D4, with biases of +8%, +3%, +17% and +3%. Part of that is the measurements', as two of one compound differ by 13% on average, in the 39 that have several. In rev-vdW-DF2 the change between 92 like pairs was off by 14 kJ/mol (81% of its mean size), with the right sign in 40 of the 53 changes of 10 kJ/mol or more.", "On 29, the kelvins at which a measured pressure is reached were off by 8%, 12%, 8% and 12%, in that order of methods, and the pressures by a mean 1.0, 1.6, 1.0 and 1.7 powers of ten. For the 16 metal-organics, hypothetical packings included, log10 of the calculated pressure over the measured one averaged +1.2, +1.9, +0.1 and +2.4, and 9 M(acac)3's entropies of sublimation were 12 to 20% too high, which r²SCAN+rVV10's high enthalpies offset.", "Hypothetical packings were off by 24% in 25 enthalpies and 15% in 6 temperatures, in rev-vdW-DF2. The worst temperature, ZrBr4's, was off by -44%.", "A second DFT program, our DFT code, repeated 44 early crystals' static energies on the same structures. It differed by a mean 1.5% in r²SCAN+rVV10, but was always lower in rev-vdW-DF2: by 4 to 7% for compounds with carbon, and by up to 18% for halides.", "In small crystals, 680 eV (six tested) or finer grids (five) moved the static energies by 0.6% at most. Another 3 Å on the least vacuum and the mesh's least repeat (eleven) moved them by up to 0.3%, or 2% in SbI3. A larger cell for the vibrations moved six crystals' entropies by up to 1.6%, and their lowest optical modes by up to 7%, but in 39 whose first cell had forces of over 0.04 eV/Å it moved the entropy by up to 6%, and in 17 of those a low mode by 10 to 58%. ", "For a random 30 early molecules of over 35 atoms, a longer search of the gas's shapes, from another seed, gained at most 0.6 kJ/mol (0.3% of the static energy). "], "spin": {"net_unpaired_electrons": "1", "about": "The lowest that was found in r²SCAN, for the molecule in its starting shape. It's held in both phases, with the crystal's molecules parallel.", "others_in_kJ_per_mol_above_it": {"3": 124, "5": 556}}, "sublimation": [{"change": "Co(C13H14), crystal → Co(C13H14), gas", "static_energy_kJ_per_mol": {"rev-vdW-DF2": 102.6, "r²SCAN-D4": 94.2, "r²SCAN+rVV10": 110.0, "PBE0-D4": 88.3, "range": "21.7 kJ/mol, 22% of their mean size"}, "enthalpy_at_298_K_kJ_per_mol_guessed_as_2RT_less": {"rev-vdW-DF2": 97.6, "r²SCAN-D4": 89.2, "r²SCAN+rVV10": 105.0, "PBE0-D4": 83.4, "range": "21.6 kJ/mol, 23% of their mean size"}}], "parts_of_the_first_static_energy_kJ_per_mol": {"parting_the_rigid_molecules_in_rev-vdW-DF2": 103.2, "their_relaxing_in_the_gas_in_rev-vdW-DF2": -0.6, "the_D4_term_of_r²SCAN-D4": 58.8, "the_D4_term_of_PBE0-D4": 98.2}, "in_rev-vdW-DF2": {"mean_bonds_Å": {"measured": {"Co–C": 2.102}, "relaxed_crystal": {"Co–C": 2.09}, "gas": {"Co–C": 2.085}}, "crystal": {"density_g_per_cm3": 1.629, "short_contacts_between_molecules_Å": {"C···H": 2.68, "C···C": 3.32, "H···H": 2.29, "Co···C": 4.07}, "space_group": "Pc", "hall_symbol": "P -2yc", "cell_Å_and_degrees": [6.192, 7.162, 11.263, 90.0, 110.725, 90.0], "fractional_sites": "Co 0.4280 0.1227 0.3459; C 0.0161 0.3171 0.1007; C 0.9462 0.1234 0.1348; C 0.1091 0.4525 0.2139; C 0.3854 0.8447 0.3908; C 0.4925 0.8511 0.2956; C 0.6129 0.2943 0.4979; C 0.7164 0.2992 0.4009; C 0.1648 0.9300 0.3398; C 0.3395 0.9434 0.1872; C 0.3841 0.3638 0.4445; C 0.5490 0.3681 0.2877; C 0.1420 0.0053 0.2172; C 0.3362 0.3962 0.3113; H 0.8640 0.3818 0.0287; H 0.1465 0.3004 0.0552; H 0.8184 0.1401 0.1821; H 0.8555 0.0480 0.0452; H 0.9802 0.4689 0.2603; H 0.1294 0.5921 0.1769; H 0.4598 0.7786 0.4835; H 0.6602 0.7916 0.3059; H 0.6998 0.2501 0.5959; H 0.8927 0.2578 0.4140; H 0.0413 0.9505 0.3876; H 0.3714 0.9733 0.1000; H 0.2599 0.3756 0.4926; H 0.5697 0.3867 0.1963"}, "gas": {"Co(C13H14)": {"search": "The learned potential OrbMol-v2 relaxed 8 shaken starts, with any groups turned, and no other isomer tried. DFT relaxed the shape that it has in the crystal's start, and the potential's lowest. They ended within 0.3 kJ/mol.", "ligand_atoms_at_bonding_distance": "Co has 10 C", "dipole_D_in_r²SCAN": 0.78, "structure_Å": "Co 0.505 0.282 -0.144; C -2.054 -1.637 0.747; C -1.853 -0.447 1.705; C -2.110 -1.241 -0.742; C 1.129 1.781 1.167; C 1.777 0.532 1.507; C 0.779 0.698 -2.172; C 1.426 -0.553 -1.837; C -0.271 1.608 1.303; C 0.772 -0.412 1.821; C -0.609 0.564 -1.915; C 0.439 -1.440 -1.347; C -0.513 0.220 1.605; C -0.818 -0.723 -1.303; H -2.996 -2.147 1.011; H -1.247 -2.374 0.901; H -2.644 0.302 1.520; H -2.000 -0.807 2.740; H -2.896 -0.477 -0.882; H -2.426 -2.125 -1.324; H 1.639 2.701 0.889; H 2.850 0.357 1.519; H 1.275 1.576 -2.581; H 2.487 -0.767 -1.947; H -1.040 2.351 1.101; H 0.929 -1.456 2.085; H -1.370 1.332 -2.043; H 0.608 -2.450 -0.980"}}}, "run_times": ["r²SCAN single point on a molecule, to choose its spin, in VASP, 3 runs (28 atoms): 80 to 554 s each on 16 vCPUs (AMD EPYC).", "rev-vdW-DF2 relaxation of a crystal and its cell in VASP (56 atoms): 677 s on 16 vCPUs (AMD EPYC).", "single points on a crystal, up to r²SCAN+rVV10, in VASP (56 atoms): 310 s on 16 vCPUs (AMD EPYC).", "single points on a crystal, up to PBE0, in VASP (56 atoms): 1,931 s on 16 vCPUs (AMD EPYC).", "rev-vdW-DF2 single point on a molecule in its crystal's shape, in VASP (28 atoms): 956 s on 16 vCPUs (AMD EPYC).", "a search of a molecule's shapes, with the learned potential OrbMol-v2 (28 atoms): 27 s on 8 vCPUs (AMD EPYC).", "rev-vdW-DF2 relaxation of a molecule in VASP, 2 runs (28 atoms): 598 to 765 s each on 16 vCPUs (AMD EPYC).", "single points on a molecule, up to r²SCAN+rVV10, in VASP (28 atoms): 1,383 s on 16 vCPUs (AMD EPYC).", "single points on a molecule, up to PBE0, in VASP (28 atoms): 1,556 s on 16 vCPUs (AMD EPYC)."]}